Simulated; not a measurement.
{"step": "RhCl2* → RhCl* + Cl*", "covered_by": "AlCl*, 6 in the cell, or 5.9 a nm²", "face": "RhAl(110)", "about": "Part of a network of reactions for the thermal atomic layer deposition of RhAl on itself. The slab was cut from the crystal at rev-vdW-DF2's lattice (a = 2.990 Å), and is 6.4 Å thick, with its lowest 50% of atoms held and Al and Rh outermost. In rev-vdW-DF2 it had the lowest surface energy of 8 endings of 5 low-index faces that aren't polar, each in its smallest cell, at chemical potentials midway between those of the film's equilibria with its two neighbouring solids. In rev-vdW-DF2's tests of this slab with Cl, CO and an adatom, a finer k-mesh than the energies' moved an energy of adsorption by up to 0.04 eV (2.3%), a wider cell (where the site was the same) by 0.009 eV (0.5%), and more held layers by 0.06 eV (3.7%), where the percentages are of those energies' mean size.", "method": "Plane-wave PAW DFT in our DFT code. rev-vdW-DF2 made the structures and vibrations, from starts that learned potentials proposed, and r²SCAN+rVV10, optB88-vdW and RPBE are single points on those structures. optB88-vdW is close kin to rev-vdW-DF2, so their agreement shows little. RPBE has no dispersion, so it binds large fragments too weakly, to the slab and to each other. A star marks what is adsorbed. Energies are electronic, with no zero-point energy unless they say so. PET-MAD ran with D3 dispersion. The slab is Al32Rh32, with its lowest 32 atoms held, in a cell of 1.01 nm² by 22.5 Å, with a dipole correction. Its k-mesh is 2×2 shifted for structures and 3×3 for energies, which are extrapolated from a Gaussian smearing of 0.2 eV. Each energy had a search for lower electronic states. rev-vdW-DF2's also tested for a magnet, and the other methods have spin only where it found one. In a bond or a structure the slab's atoms are marked (s) and the layer's (l), and z is from the slab's highest atom under the layer alone. Atoms count as bonded within 1.22 times the sum of their covalent radii plus 0.1 Å, and hollows of different stacking aren't told apart. Wavenumbers are with the slab held still, so by the reduced mass the stretch of a bond to one of its atoms is too low, by up to about half where that atom is much the lighter. The layer is held still too, so the stretch of a heavy atom's bond to one of its light atoms can be several times too low. The layer's copies are spectators, and whatever the equation names is added to them. Every structure has that same count, which stay whole on the slab but are arranged anew, and its energy is taken against the layer alone, as its own search arranged it, which needn't be the lowest way. What is added can squeeze the spectators into the rest of a small cell, which can cost more than on a wide face at this coverage. Only a metal atom that is added, bare or in a complex, may bond to spectators, and not if one of its ligands is their like. Any other bond to one counts as another species, and so as another step. Whether such a layer would form, or last at a process's temperature, isn't tested here. Each reactant and product is at its lowest found, in a cell of its own with the whole layer.", "the_layer_alone_in_rev-vdW-DF2": {"copies_by_their_bonds": {"Al to 2 Al and 2 Rh": 6}, "contacts_of_bonding_length_between_copies": {"Al–Cl": 4, "Al–Al": 4}}, "search": "The learned potential PET-MAD began 36 scans and 80 guesses with the bonds half made, tried tops in 96 further arrangements of the spectators, and refined the lowest.", "known_errors": ["Against 15 barriers of small molecules on Ru, Rh, Ir and NiAl, derived from measurements (three are those of functionals that match molecular beams, one of them RPBE), the mean absolute error was 0.41 eV (46% of the mean size) in rev-vdW-DF2, 0.50 (55%) in r²SCAN+rVV10, 0.35 (39%) in optB88-vdW and 0.16 (18%) in RPBE. On average rev-vdW-DF2 put the 7 from the gas 0.56 eV (77%) too low, the 5 splittings on the surface 0.29 eV (31%) too low and the 3 recombinations 0.28 eV (22%) too high. In rev-vdW-DF2, 29 differences between them of over 0.2 eV (0.87 on average) were 58% off, and 86% had the right sign. So rev-vdW-DF2 missed our pass mark (0.2 eV and 25%, with differences under 50% off and 85% right in sign). RPBE met it. Trends between faces are barely tested. No measured case had a halogen, a precursor or a large ligand, or was on Mo or a silicide.", "In all 26 whole reactions that were checked against tabulated enthalpies (of metal halides, carbonyls and RuO₄), all four methods put the way from the gaseous precursor to the film too far uphill, by a mean 1.6 to 1.9 eV a molecule (47% to 57% of the mean size). Their spread doesn't show this error, and how it's shared among the steps is unknown.", "That check is of clean faces. Among spectators only two values were checked, water's binding among O on Ru and CO's barrier to burning among O on Rh (with 0.44 of a layer, against the measured 0.5), and the mean absolute error was 0.18 eV (20% of the mean size) in rev-vdW-DF2, 0.33 (37%) in r²SCAN+rVV10, 0.18 (21%) in optB88-vdW and 0.27 (30%) in RPBE. These are too few for a pass.", "A lower arrangement may exist. A fragment that is no step's reactant has seldom had such a start.", "Of 161 random states and tops on covered faces, a search twice as long from another seed found one lower by over 0.1 eV for 29 (18%), by 1.12 eV at most, and only a higher one for 25. It found one for 1 of the 2 that had none.", "In 14 random cases with no spin in the narrower cells, VASP's r²SCAN+rVV10 gave the saddles' heights over their two ends within 0.008 eV of this program's on average (1.0% of their mean size), and 0.04 eV at worst."], "outcome": "Its barrier is unknown, which doesn't show that the step is slow. At the top that was found, a spectator had reacted or been pushed off, or an atom of the slab had left its site. That may mean that the layer leaves it no room or reacts with it, or only that the search failed.", "reaction_energy_eV": {"covered": {"rev-vdW-DF2": -2.64, "r²SCAN+rVV10": -2.77, "optB88-vdW": -2.65, "RPBE": -2.83, "range": "0.19 eV, 7% of their mean size (0.13 eV without RPBE)", "signs": "agree"}, "clean": {"rev-vdW-DF2": 0.22, "r²SCAN+rVV10": 0.18, "optB88-vdW": 0.2, "RPBE": 0.19}}, "doubts": ["Some of these results are doubtful; see the notes after them."], "notes_on_the_results": {"doubts": ["In rev-vdW-DF2 1 of 2 starts of RhCl2* didn't stay as they were. The lowest of those bonded to a spectator, or changed or pushed off one, 2.07 eV below the given state, which may be short-lived.", "In rev-vdW-DF2 1 of 5 starts of RhCl* didn't stay as they were. The lowest of those bonded to a spectator, or changed or pushed off one, 0.01 eV below the given state, which may be short-lived.", "In rev-vdW-DF2 1 of 4 starts of Cl* didn't stay as they were. The lowest of those bonded to a spectator, or changed or pushed off one, 0.97 eV below the given state, which may be short-lived."]}, "run_times": ["a search for a fragment's layers with the learned potential PET-MAD (86 atoms): 1,918 s on 16 vCPUs (AMD EPYC).", "anneals by molecular dynamics, and relaxations with a learned potential, and not DFT (76 atoms): 115 s on one shared H100.", "relaxations with a learned potential, and not DFT (76 atoms): 1 s on one shared H100.", "rev-vdW-DF2 relaxation of a slab in our DFT code, 4 runs (76 atoms): 50 to 84 s each on 16 vCPUs (AMD EPYC).", "rev-vdW-DF2 single point on a slab in our DFT code, with a search for lower electronic states, 4 runs (76 to 79 atoms): 18 to 468 s each on 16 vCPUs (AMD EPYC, Intel Xeon).", "a search for a fragment's poses with the learned potential PET-MAD (67 atoms): 175 s on 16 vCPUs (AMD EPYC).", "a search for a step's saddles with the learned potential PET-MAD, 2 runs (67 to 79 atoms): 302 to 1,486 s each on 16 vCPUs (AMD EPYC).", "a search for a fragment's poses among spectators with the learned potential PET-MAD (79 atoms): 475 s on 16 vCPUs (AMD EPYC).", "rev-vdW-DF2 search for a saddle and its ends in our DFT code, with the learned potential PET-MAD choosing the steps (79 atoms): 1,579 s on 16 vCPUs (AMD EPYC).", "r²SCAN+rVV10 single point on a slab in our DFT code, with a search for lower electronic states, 2 runs (76 to 79 atoms): 87 to 183 s each on 16 vCPUs (AMD EPYC, Intel Xeon).", "optB88-vdW single point on a slab in our DFT code, with a search for lower electronic states, 2 runs (76 to 79 atoms): 31 to 65 s each on 16 vCPUs (AMD EPYC, Intel Xeon).", "RPBE single point on a slab in our DFT code, with a search for lower electronic states, 2 runs (76 to 79 atoms): 30 to 54 s each on 16 vCPUs (AMD EPYC, Intel Xeon).", "rev-vdW-DF2 relaxation of a held top in our DFT code, with the learned potential PET-MAD choosing the steps (79 atoms): 163 s on 16 vCPUs (AMD EPYC).", "rev-vdW-DF2 force constants of an adsorbate by finite differences in our DFT code (79 atoms): 342 s on 16 vCPUs (Intel Xeon)."]}